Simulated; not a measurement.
{"formula": "CsScO2", "space_group": "I-42d", "property": "relaxed structure and formation energy", "method": {"name": "r²SCAN", "program": "dft", "known_error": "On oxides and halides in our tests, it missed measured formation enthalpies by 0.07 eV per atom and volumes by 1% on average. Its competing phases and elements may have used any of our builds. Put on one zero, their energies agreed within 0.13 meV per atom in nine of ten, but about one magnetic run in fifty ended in another state."}, "notes": ["A learned potential took the relaxation's first steps, and DFT finished it. No distortion of lower symmetry was looked for, except any that an order of spins or orbitals brings, so the crystal may be unstable against one.", "The hull is built from a list of measured and predicted phases of these elements, in the same method. Most of those were relaxed by a learned potential and then loosely by DFT, which in a few left the potential's cell as it was.", "In our tests the cohesive energies of 22 transition metals missed by 0.4 eV per atom on average, and a compound carries its elements' errors in proportion.", "The formation energy is relative to bcc Cs, hcp Sc (ferromagnetic in r²SCAN, unlike the real metal; the moments lower that metal by about 40 meV per Sc atom) and O₂ molecules.", "The gap in r²SCAN is typically 20 to 30% too narrow, by our tests."], "structure": {"cell": {"a": 6.155, "c": 8.75}, "sites": [["Cs", "4a", 0, 0, 0], ["Sc", "4b", 0, 0, 0.5], ["O", "8d", 0.403, 0.25, 0.125]], "relaxed_in": "r²SCAN", "before_relaxation": {"source": "a calculated one from the Alexandria database", "space_group": "I-42d", "cell": {"a": 6.189, "c": 8.903}, "sites": [["Cs", "4a", 0, 0, 0], ["Sc", "4b", 0, 0, 0.5], ["O", "8d", 0.4036, 0.25, 0.125]]}}, "values": {"formation_energy_eV_per_atom": -2.915, "energy_above_hull_meV_per_atom": 0, "cohesive_energy_eV_per_atom": 5.51, "band_gap_eV": 4.49, "gap_is_direct": true, "least_direct_gap_eV": 4.49, "density_g_per_cm3": 4.21, "volume_Å3_per_atom": 20.72, "magnetic_order": "none", "dimensions_of_bonding": 3, "is_polar": false, "nearest_neighbours_Å": {"Sc–O": 1.98, "Cs–O": 3.12}, "neighbours": {"Cs": "8 O (4 at 3.12 and 4 at 3.67 Å) [4 more O at 4.13 Å]", "Sc": "4 O at 1.98 Å [ScO₄ tetrahedron]", "O": "2 Sc at 1.98 Å (145° apart) and 4 Cs (2 at 3.12 and 2 at 3.67 Å)"}, "shortest_distances_of_other_pairs_Å": {"Cs–Cs": 3.78, "Cs–Sc": 3.78, "Sc–Sc": 3.78}, "lowest_mixture_of_other_formulas": [{"formula": "CsSc3O5", "space_group": "Pnma", "share_of_atoms": 0.562, "formation_energy_eV_per_atom": -3.447, "structure_is_by_analogy": true}, {"formula": "Cs3ScO3", "space_group": "P2_1/c", "share_of_atoms": 0.438, "formation_energy_eV_per_atom": -2.189, "structure_is_from": "the Materials Project"}], "energy_above_that_mixture_meV_per_atom": -19}, "notes_on_the_results": {"notes": ["Through its 4 O, Sc shares corners with 4 Sc (Sc–O–Sc 145°). That count leaves out Cs.", "Another structure of this formula, one from OQMD in space group Pna2_1, lies 2 meV per atom below the crystal, which counts as a tie, and its volume is about 2% larger.", "No moments survive from a start with parallel spins.", "The band gap is direct, at Γ."]}, "run_times": {"relaxation_and_ground_state": ["The learned potential PET-MAD, first guess at the structure, which DFT may not use (8 atoms): 11 s on 4 vCPUs (AMD EPYC).", "r²SCAN single point, 2 runs (8 atoms): 7 s (75 k-points, spin-polarised) and 8 s (6×6×6 k-mesh) on 4 vCPUs (AMD EPYC).", "r²SCAN relaxation (8 atoms, 75 k-points, 3 steps): 7 s on 4 vCPUs (AMD EPYC).", "r²SCAN single point with band energies, 2 runs (8 atoms, 75 k-points): 5 s (bands at 3 k-points) and 10 s (bands at 59 k-points) on 4 vCPUs (AMD EPYC).", "Together these used 3.2 vCPU-minutes."]}}